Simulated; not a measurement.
{"material": "amorphous Hf₅₉Zr₄₁ oxynitride with 39% N", "family": "amorphous high-κ oxides", "design": {"base": "Hf", "second": "Zr", "second_percent": 41, "third": null, "third_percent": 0, "fourth": null, "fourth_percent": 0, "nitrogen": 39}, "nominal_atomic_percent": {"Hf": 22.07, "N": 24.41, "O": 38.18, "Zr": 15.33}, "method": "One cell of this glass, which learned potentials quenched from the melt and DFT then relaxed. One cell's values scatter about the glass's. Springs kept the hot anions from pairing. So fast a quench leaves more disorder than a real glass has, and the composition may really crystallise or unmix. VASP then calculated the cells in r²SCAN+rVV10 at one k-point, without spin. A learned potential proposes how the ions follow a strain or a field, and directions in which it slides are pinned. That can leave one cell's modulus a fifth too high. The moduli are Voigt's averages, an upper bound. Neighbours are counted within 1.32 times the cation's usual distance to its three nearest anions, and their means are over the cations. The mean bond length averages each kind of bond's median. The formation energy is from the elements' crystals and molecules, with no correction. The electrons' responses are plain r²SCAN's. The spectrum is of independent electrons on a finer mesh, with the empty bands raised by HSE06's shift. Tauc's line is fitted where α is 30,000 to 200,000 per cm, and no gap is given where it ends well below the cells' lowest transitions. The index is at 633 nm, from ε∞ in a finite field, with that spectrum's dispersion.", "check_against_measurements": {"summary": "Against measurements on dense films and bulk glasses of oxides and oxynitrides, this method's mean error, and its root-mean-square error in a change, were: density 1% low and 5% (45 cases); Young's modulus 18% low and 21% (29 cases); index 1% high and 3% (34 cases); dielectric constant κ 3% low and 37% (76 cases); Tauc gap 13% low and 23% (31 cases, and 1 with no value). Over amorphous materials of all sorts, they were 1% high and 2% for 50 bond lengths, and 1% high and 13% for 53 coordination numbers. No formation energy or thermal conductivity was compared.", "properties": {"density": {"bar": "met", "least_change_taken_as_resolved": "12%"}, "Young's modulus": {"bar": "missed, with an error in a change of 21% (23% among films), against a bar of 11% and 64% for predicting no change", "least_change_taken_as_resolved": "26%"}, "refractive index": {"bar": "missed, with an error in a change of 4.1% among films, against a bar of 3.5% and 19% for predicting no change", "least_change_taken_as_resolved": "7%"}, "dielectric constant κ": {"bar": "missed, with an error in a change of 37% (45% among films), against a bar of 15% and 90% for predicting no change", "least_change_taken_as_resolved": "57%"}, "Tauc gap": {"bar": "missed, with an error in a change of 23%, against a bar of 9% and 39% for predicting no change", "least_change_taken_as_resolved": "26%"}, "mean bond length": {"bar": "missed, with an error in a change of 2.7% among films, against a bar of 2% and 22% for predicting no change", "least_change_taken_as_resolved": "4%"}, "mean coordination number": {"bar": "missed, with an error in a change of 13% (15% among films), against a bar of 10% and 69% for predicting no change", "least_change_taken_as_resolved": "17%"}}}, "known_limit": "In the comparison with measurements, five of nine films with much La or Zr had a calculated κ of 1.6 to 1.8 times the measured one, though two of LaLuO₃ had a third too little. So a rise in κ that comes from adding either may not be real.", "atoms_in_the_cell": {"Hf": 22, "N": 24, "O": 38, "Zr": 15}, "density_g_per_cm3": 7.92, "youngs_modulus_gpa": 131.424, "mean_coordination": 5.892, "mean_bond_length_angstrom": 2.133, "formation_energy_ev_per_atom": -2.857, "bulk_modulus_gpa": 118.492, "shear_modulus_gpa": 49.966, "failures": [], "structure_from_the_learned_potential": {"cubic_cell_side_angstrom": 10.932, "positions_angstrom": {"Hf": [[0.213, 9.481, 5.828], [5.827, 1.905, 5.437], [7.737, 5.113, 0.054], [7.934, 2.213, 2.609], [8.614, 9.223, 7.947], [9.937, 4.562, 8.643], [10.43, 4.625, 2.431], [7.006, 8.753, 0.076], [1.015, 7.709, 8.098], [1.633, 10.088, 9.838], [8.935, 8.765, 3.365], [6.344, 6.959, 2.567], [1.778, 2.385, 0.221], [2.12, 4.957, 9.454], [3.321, 6.019, 6.715], [5.386, 3.904, 2.951], [1.008, 6.312, 4.524], [10.018, 7.679, 0.062], [3.131, 10.718, 6.477], [4.994, 1.108, 0.57], [5.802, 10.151, 3.511], [8.613, 0.405, 5.256]], "N": [[5.839, 3.461, 7.362], [7.937, 9.334, 5.165], [8.287, 3.578, 9.534], [5.467, 1.637, 9.563], [1.478, 9.881, 7.766], [8.806, 3.753, 1.371], [10.189, 5.093, 4.529], [7.805, 1.944, 6.383], [4.467, 0.153, 4.82], [3.603, 10.128, 10.147], [6.989, 0.827, 3.928], [10.205, 8.051, 7.097], [5.245, 6.353, 6.441], [7.533, 7.548, 7.228], [0.398, 3.718, 10.033], [9.938, 10.823, 6.833], [10.616, 7.969, 4.391], [0.833, 8.22, 10.065], [9.464, 2.213, 4.103], [2.876, 4.273, 7.657], [0.754, 0.947, 10.18], [8.706, 8.919, 9.947], [2.222, 1.607, 7.125], [6.96, 3.615, 4.164]], "O": [[2.32, 7.625, 3.633], [8.624, 5.105, 6.938], [2.436, 8.362, 1.275], [1.854, 7.387, 6.194], [9.311, 6.042, 9.86], [1.589, 0.112, 2.296], [4.524, 9.32, 7.185], [10.198, 10.478, 4.003], [4.497, 10.785, 2.167], [5.466, 8.211, 4.101], [4.597, 5.769, 3.192], [1.9, 10.201, 4.855], [7.832, 7.053, 0.936], [6.381, 5.113, 1.623], [0.432, 2.827, 1.685], [10.368, 6.25, 1.455], [5.617, 8.441, 9.56], [1.492, 2.085, 4.259], [9.275, 1.312, 9.113], [3.172, 3.262, 10.044], [3.35, 2.082, 1.537], [10.336, 8.948, 1.748], [6.33, 10.617, 0.084], [4.812, 0.934, 7.176], [8.004, 6.956, 3.835], [0.625, 5.716, 8.19], [2.362, 4.962, 5.238], [5.028, 7.658, 1.13], [6.279, 5.625, 9.658], [7.182, 10.685, 8.087], [4.283, 2.717, 4.196], [9.313, 1.075, 1.573], [7.175, 9.079, 2.236], [10.698, 3.079, 7.056], [1.516, 5.303, 2.724], [2.984, 5.961, 0.129], [6.079, 2.407, 1.649], [3.003, 6.897, 8.643]], "Zr": [[7.299, 2.019, 8.441], [5.307, 10.461, 8.865], [3.802, 7.943, 10.417], [3.184, 1.03, 3.436], [5.941, 8.247, 6.118], [8.681, 3.634, 5.365], [1.214, 9.083, 2.724], [9.005, 6.956, 5.771], [10.904, 1.261, 3.019], [4.131, 2.646, 8.201], [0.115, 1.142, 8.024], [3.036, 6.494, 2.103], [1.584, 3.221, 6.074], [6.598, 5.459, 7.747], [9.71, 2.378, 10.846]]}}, "structure_relaxed_by_dft": {"cubic_cell_side_angstrom": 10.937, "positions_angstrom": {"Hf": [[0.246, 9.469, 5.82], [5.825, 1.91, 5.434], [7.747, 5.107, 0.071], [7.943, 2.238, 2.611], [8.627, 9.203, 7.966], [9.952, 4.562, 8.644], [10.437, 4.62, 2.461], [6.982, 8.762, 0.083], [0.993, 7.707, 8.098], [1.608, 10.048, 9.938], [8.926, 8.785, 3.342], [6.343, 6.958, 2.578], [1.791, 2.39, 0.225], [2.125, 4.953, 9.464], [3.304, 6.03, 6.717], [5.375, 3.916, 2.955], [1.023, 6.329, 4.508], [9.982, 7.661, 0.073], [3.136, 10.718, 6.5], [5.006, 1.146, 0.587], [5.864, 10.148, 3.569], [8.634, 0.419, 5.246]], "N": [[5.877, 3.454, 7.369], [7.822, 9.408, 5.071], [8.34, 3.549, 9.564], [5.491, 1.633, 9.56], [1.445, 9.901, 7.816], [8.829, 3.758, 1.37], [10.195, 5.126, 4.571], [7.812, 1.952, 6.382], [4.489, 0.137, 4.841], [3.6, 10.081, 10.115], [6.994, 0.872, 3.929], [10.193, 8.031, 7.062], [5.242, 6.352, 6.463], [7.537, 7.552, 7.197], [0.418, 3.724, 10.053], [9.939, 10.79, 6.823], [10.619, 7.986, 4.362], [0.772, 8.18, 10.053], [9.486, 2.251, 4.102], [2.885, 4.272, 7.659], [0.777, 0.939, 10.202], [8.687, 8.92, 9.958], [2.235, 1.603, 7.13], [6.96, 3.647, 4.167]], "O": [[2.318, 7.652, 3.604], [8.629, 5.109, 6.959], [2.39, 8.401, 1.218], [1.836, 7.417, 6.175], [9.309, 6.028, 9.868], [1.599, 0.106, 2.292], [4.508, 9.317, 7.203], [10.193, 10.491, 4.006], [4.583, 10.83, 2.193], [5.447, 8.18, 4.1], [4.589, 5.778, 3.181], [1.919, 10.215, 4.861], [7.82, 7.059, 0.926], [6.403, 5.115, 1.645], [0.434, 2.83, 1.682], [10.313, 6.256, 1.504], [5.635, 8.428, 9.542], [1.501, 2.084, 4.27], [9.307, 1.271, 9.127], [3.194, 3.271, 10.058], [3.357, 2.078, 1.545], [10.313, 8.974, 1.728], [6.31, 10.628, 0.045], [4.805, 0.939, 7.179], [8.008, 6.978, 3.827], [0.634, 5.702, 8.187], [2.343, 4.969, 5.252], [5.006, 7.646, 1.128], [6.265, 5.585, 9.677], [7.196, 10.673, 8.072], [4.296, 2.704, 4.201], [9.312, 1.084, 1.593], [7.155, 9.075, 2.215], [10.699, 3.052, 7.075], [1.517, 5.331, 2.708], [2.98, 5.972, 0.114], [6.102, 2.441, 1.643], [2.99, 6.905, 8.623]], "Zr": [[7.338, 2.004, 8.447], [5.325, 10.478, 8.873], [3.832, 7.925, 10.378], [3.208, 1.007, 3.453], [5.911, 8.249, 6.118], [8.674, 3.639, 5.385], [1.185, 9.093, 2.706], [9.026, 6.926, 5.741], [10.926, 1.272, 3.03], [4.155, 2.661, 8.213], [0.131, 1.086, 8.034], [3.051, 6.541, 2.078], [1.573, 3.22, 6.091], [6.602, 5.473, 7.759], [9.733, 2.373, 10.86]]}}, "run_times": ["melt and quench on the learned potential PET-MAD-S 1.6 (with VASP's single points, to correct its pressure), 6 runs (96 to 99 atoms): 4,544 to 10,945 s each on 4 vCPUs (AMD EPYC).", "r²SCAN+rVV10 relaxation in VASP, 6 runs (96 to 99 atoms): 366 to 1,463 s each on 16 vCPUs (AMD EPYC, Intel Xeon).", "r²SCAN response to a field in VASP, 4 runs (96 to 99 atoms): 1,810 to 2,724 s each on 16 vCPUs (AMD EPYC).", "r²SCAN+rVV10 force constants in VASP, 4 runs (96 to 99 atoms): 843 to 1,056 s each on 16 vCPUs (AMD EPYC, Intel Xeon).", "r²SCAN+rVV10 elastic constants in VASP, 6 runs (96 to 99 atoms): 969 to 1,775 s each on 16 vCPUs (AMD EPYC, Intel Xeon).", "HSE06 levels in VASP, 4 runs (96 to 99 atoms): 244 to 352 s each on 16 vCPUs (AMD EPYC, Intel Xeon).", "r²SCAN optical spectrum in VASP, 4 runs (96 to 99 atoms): 443 to 992 s each on 16 vCPUs (AMD EPYC)."]}